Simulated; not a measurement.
{"formula": "TlNpNbO6", "space_group": "P-31c", "property": "band gap", "method": {"name": "HSE06, without phonons or spin–orbit coupling", "program": "dft", "known_error": "We have no test on such magnets, and in our tests on four magnetic dioxides of actinides HSE06 missed the measured gap by 0.3 eV on average."}, "notes": ["The least direct gap is taken within one spin.", "Spin–orbit coupling, which is left out, splits a partly filled f shell, and may change this gap markedly.", "The remaining notes are on the crystal's structure and ground state.", "A partly filled 5f shell has several states in r²SCAN, and a calculation can end in one that is up to 0.1 eV per atom above the lowest, with another gap and another ranking of the magnetic orders.", "The ground state's moments on neptunium are the spins alone, without the orbital moments that spin–orbit coupling brings. The real moments on neptunium, and their order, may be quite different, or they may vanish.", "r²SCAN puts the filled 5f levels of neptunium too high and the empty ones too low, so the real gap may be much wider than r²SCAN's, as it was by 1.5 to 2 eV in our tests of three dioxides.", "r²SCAN can choose the wrong magnetic order, or give one to a crystal that really has none."], "caution": "The crystal's structure or ground state is in some doubt; see the notes after the results.", "structure": {"cell": {"a": 5.53, "c": 11.976}, "sites": [["Tl", "2b", 0, 0, 0], ["Np", "2c", "1/3", "2/3", 0.25], ["Nb", "2d", "2/3", "1/3", 0.25], ["O", "12i", 0.009, 0.3894, 0.6596]], "relaxed_in": "r²SCAN", "starting_structure": "a calculated one from the Alexandria database"}, "values": {"band_gap_eV": 2.6, "gap_type": "indirect", "valence_top_at": "Γ", "conduction_bottom_at": "M", "least_direct_gap_eV": 2.88, "least_direct_gap_at": "Γ", "band_gap_with_spin_orbit_eV": null}, "ground_state": {"method": "r²SCAN", "program": "dft", "energy_above_hull_meV_per_atom": 68, "band_gap_eV": 1.62, "band_gap_with_spin_orbit_eV": 1.44, "magnetic_order": "ferromagnetic", "kind_of_order_is_decided_in_this_method": false}, "notes_on_the_results": {"notes": ["Both edges belong to the majority spin.", "HSE06 with spin–orbit coupling isn't set up here for magnets. The change that the coupling makes in r²SCAN would leave a gap of 2.42 eV, but what it does to this partly filled shell there needn't hold in HSE06.", "The remaining notes are on the crystal's structure and ground state.", "The magnetic order is undecided, since the lowest states are too close to rank with confidence.", "The gap depends on the order: in r²SCAN and on the same k-points, another state, with opposed spins and no net moment, has a gap that is 0.12 eV wider."]}, "run_times": {"this_property": ["HSE06 single point, 2 runs (18 atoms, 32 k-points, spin-polarised): 2.3 to 2.5 min each on 16 vCPUs (Intel Xeon).", "PBEsol+U single point, 2 runs (18 atoms, 12 k-points, spin-polarised): 15 to 16 s each on 4 vCPUs (Intel Xeon).", "PBEsol+U search for the lowest filling of the orbitals (18 atoms, 12 k-points, spin-polarised, light settings): 2.5 min on 4 vCPUs (Intel Xeon).", "Together these used 89 vCPU-minutes."]}}